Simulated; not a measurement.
{"formula": "ThRh3", "space_group": "Pm-3m", "property": "relaxed structure and ground state", "method": {"name": "r²SCAN", "program": "dft", "spin_orbit_shift_from": {"band gap": "r²SCAN+SOC", "formation energy": "r²SCAN+SOC"}, "in_general": "The crystal is relaxed with density functional theory in a plane-wave PAW code, using r²SCAN, a meta-GGA functional, with spin. DFT starts from a learned potential's guess (PET-MAD or PET-OMat) where that lies near the starting structure, and from the starting structure too where the guess goes far. A few collinear magnetic orders are tried wherever a moment survives, and the relaxation keeps the starting symmetry unless such an order lowers it. All this is at 0 K, for perfectly ordered crystals, without zero-point energy, spin–orbit coupling, a Hubbard U or long-range dispersion forces."}, "notes": ["Thorium has no stable isotope, so this crystal is radioactive."], "values": {"volume_Å3_per_atom": 17.26, "density_g_per_cm3": 13.0, "formation_energy_eV_per_atom": -0.734, "cohesive_energy_eV_per_atom": 6.3, "band_gap_eV": 0.0, "formation_energy_with_spin_orbit_eV_per_atom": -0.744, "band_gap_with_spin_orbit_eV": 0.0, "magnetic_order": "none"}, "structure": {"cell": {"a": 4.103}, "sites": [["Th", "1a", 0, 0, 0], ["Rh", "3c", 0, 0.5, 0.5]], "relaxed_in": "r²SCAN", "starting_structure": "a measured one from the Crystallography Open Database", "before_relaxation": {"space_group": "Pm-3m", "cell": {"a": 4.146}, "sites": [["Th", "1a", 0, 0, 0], ["Rh", "3c", 0, 0.5, 0.5]]}}, "measured": ["Measured at an unlisted temperature: a = 4.146 Å (Murabayashi and Kleykamp, Journal of the Less-Common Metals 39, 235, 1975; COD 1522560). The relaxed volume is 3.1% smaller."], "notes_on_the_results": {"notes": ["Relaxed ThRh₃: space group Pm-3m, 4 atoms in the primitive cell, 17.26 Å³ per atom, 13.00 g/cm³", "Neighbours: Th has 12 Rh at 2.90 Å [cuboctahedron]. Rh has 4 Th at 2.90 Å and 8 Rh at 2.90 Å [cuboctahedron].", "Formation energy: −0.734 eV per atom, from fcc Th (space group Fm-3m) and fcc Rh (space group Fm-3m).", "Cohesive energy: 6.30 eV per atom, from free atoms. The elements' own are Th 5.94, Rh 5.44. Th's measured enthalpy of sublimation is 6.2 eV (the OECD NEA's Chemical Thermodynamics). The method's error in an element's own can carry over to a compound's. The calculated values leave out spin–orbit coupling, which lowers the cohesive energy of this crystal by 0.13 eV per atom, to 6.17. That estimate combines the change in its formation energy with those in the elements' own cohesive energies.", "Magnetism: no moments. No lower state came from starting with parallel or opposed spins. The first, coarse run had moments, which died in the relaxation.", "Band gap (r²SCAN): none, so it is a metal. The density of states at the Fermi level, averaged over about 0.1 eV, is 0.77 per eV per atom.", "In r²SCAN it is a metal with spin–orbit coupling and without it. The coupling hardly changes the density of states at the Fermi level.", "In r²SCAN the coupling lowers the formation energy by 0.010 eV per atom, to −0.744."]}, "run_times": {"this_calculation": ["r²SCAN single point, 10 runs: from 4 s (4 atoms, 432 k-points, light settings) to 34 s (8 atoms, 216 k-points, spin-polarised, light settings) on 4 vCPUs, summing to 1.8 min.", "r²SCAN relaxation, 3 runs (4 atoms): from 12 s (9×9×9 k-mesh, spin-polarised, 5 steps) to 14 s (3,456 k-points, 3 steps) on 4 vCPUs (AMD EPYC), summing to 38 s.", "r²SCAN single point with band energies (4 atoms, 686 k-points, bands at 140 k-points): 7 s on 4 vCPUs (AMD EPYC).", "r²SCAN single point with density of states (4 atoms, 2,048 k-points): 6 s on 4 vCPUs (AMD EPYC).", "r²SCAN+SOC single point with density of states (4 atoms, 2,048 k-points): 9 s on 16 vCPUs (AMD EPYC).", "Together these used 13 vCPU-minutes."]}}